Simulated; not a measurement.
{"formula": "NiRuRh2", "space_group": "P4/mmm", "property": "magnetocrystalline anisotropy and orbital moments", "method": {"name": "r²SCAN with spin–orbit coupling, in the projected form, by second variation, summed by tetrahedra", "program": "dft", "known_error": "On 20 ferromagnetic metals in our tests, given their measured structures and orders, it had the measured easy direction for 16 and the anisotropy constant within a factor of two for 10, but another order can reverse its sign. r²SCAN has no unique form for spins that can tilt. On 60 random magnets with small cells, in the DFT code but with smearing, older PAW data and coarser k-meshes, the spin–orbit part in its multicollinear form, which we trust less, differed from the projected form's by a median of 21%, and had the other sign for 6. In the projected form, second variation came within 10% of self-consistent runs for 56 of the 58 of those that had both."}, "notes": ["The anisotropy is for 0 K, and includes the dipolar energy. We haven't tested the orbital moments against measurements.", "The remaining notes are on the crystal's structure and ground state.", "r²SCAN can give a metal moments that are too large, or that the real one lacks, and can choose the wrong order."], "structure": {"cell": {"a": 2.665, "c": 7.306}, "sites": [["Ni", "1a", 0, 0, 0], ["Ru", "1b", 0, 0, 0.5], ["Rh", "2h", 0.5, 0.5, 0.2445]], "relaxed_in": "r²SCAN", "starting_structure": "a calculated one from the Alexandria database"}, "values": {"anisotropy_constant_MJ_per_m3": -0.23, "anisotropy_energy_meV_per_magnetic_atom": -0.073, "easy_plane_at_right_angles_to": "c", "direction_is_clear_of_the_k_point_error": true, "field_that_turns_it_out_of_the_plane_T": 2.1, "spin_magnetisation_T": 0.27, "orbital_moments_μB": {"spins along c": {"Ni": 0.073, "Ru": 0.009, "Rh": 0.019}, "spins along a": {"Ni": 0.059, "Ru": 0.003, "Rh": 0.016}}}, "ground_state": {"method": "r²SCAN", "program": "dft", "energy_above_hull_meV_per_atom": 44, "magnetic_order": "ferromagnetic"}, "notes_on_the_results": {"notes": ["Spin–orbit coupling is added to the collinear state by second variation. In r²SCAN the spin moments within atomic spheres are Ni 0.87, Ru −0.08, Rh 0.24 μB.", "The spins lie in the plane at right angles to c. Along c they cost 0.073 meV per magnetic atom more, so K = −0.225 MJ/m³, to within about 0.074 from the k-points and how they are summed.", "In meV per magnetic atom, the energy along a less that along c is made of −0.0336 from spin–orbit coupling in second variation with smearing, −0.0312 from removing the smearing and −0.0081 from the dipolar fields between the atoms (without a sample's shape). Half the change in each element's spin–orbit energy is Ni −0.0571, Ru −0.0398, Rh +0.0641. That splits what two elements cause together equally between them, and would add up to the first part if second order were exact. The shares leave out what removing the smearing adds, so they are at best a rough guide to which element causes the anisotropy.", "Orbital moments are means over a site's atoms, projected on orthogonalised (Löwdin) atomic orbitals, in second variation, and positive where parallel to the atom's spin.", "As a magnet it has no easy axis, and so no magnetic hardness.", "The dipolar part is summed over the spin density of the run without spin–orbit coupling. It leaves out each atom's field on itself, taking an atom to be all the points that lie nearest to it.", "In its projected form, r²SCAN sees the spin density only along the direction that is being tested, so a tilt of the spins away from that direction has no exchange field.", "The finest k-mesh has 26,460 points. The directions' energies are summed on it by tetrahedra, which have no smearing but converge more slowly with the k-mesh. The density, the spin and orbital moments and the elements' shares have a Gaussian smearing of 0.1 eV. The PAW data and the cutoff, of 528 eV, are the defaults of the DFT code."]}, "run_times": {"this_property": ["r²SCAN single point (4 atoms, 980 k-points, spin-polarised): 11 s on 4 vCPUs (Intel Xeon).", "NumPy and SciPy, dipolar sum over the spin density: 1 s on 4 vCPUs (Intel Xeon).", "r²SCAN single point with force-theorem magnetic anisotropy, continued from the converged state, 2 runs (4 atoms, 980 k-points, spin-polarised): 80 s (7,840-point k-mesh for the non-self-consistent bands) and 2.5 min (26,460-point k-mesh for the non-self-consistent bands) on 4 vCPUs (Intel Xeon).", "Together these used 16 vCPU-minutes."]}}